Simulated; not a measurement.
{"formula": "Y2AuSn", "space_group": "P2_1/m", "property": "optical response and colour of a metal", "method": {"name": "r²SCAN", "program": "dft", "known_error": "In our tests on 21 metals, its reflectance near 633 nm missed the measured one by 4 percentage points in the median, but by 19 to 28 in copper, TiN and AuAl₂, and in an earlier test by 38 in VN."}, "notes": ["The spectrum is that of independent particles, without local fields or spin–orbit coupling. The free electrons' damping isn't calculated, but taken as 0.1 eV. The transitions between bands are smeared by 0.1 eV, and their lifetimes, which would smooth peaks and dips, are left out.", "A reflectance is a flat surface's at normal incidence, and the colour is that of its mirror reflection in daylight. They and ε are means over polarisations. The film is free-standing and has that mean ε, and the sunlight is AM1.5G. The sphere is far smaller than the wavelength, and a value for a range is a mean over photon energy.", "r²SCAN puts the filled d bands of Au too high, so any transitions from them begin too low, in a true metal by some tenths of an eV.", "The lowest plasmon is taken as the first energy at which ε₁ rises through zero with an ε₂ under 2, or under 5 if that zero is sharp. The strongest peak of energy loss can lie far higher. Over 8 eV ε₁ often grazes zero, so the plasmon can be many eV wide, and another zero could have counted. Its energy hasn't been tested against measurement."], "caution": "The crystal's structure or ground state is in some doubt; see the notes after the results.", "values": {"unscreened_plasma_energy_of_free_electrons_eV": 3.05, "least_unscreened_plasma_energy_over_polarisations_eV": 2.11, "polarisation_of_plasmon_and_onset": "in the direction in which the crystal conducts best", "lowest_plasmon_eV": 12.99, "interband_onset_eV": null, "reflectance_percent": {"450 nm": 39, "550 nm": 47, "633 nm": 52, "650 nm": 52}, "permittivity_at_633_nm": {"ε1": -1.1, "ε2": 18}, "interband_ε2": {"0.5 eV": 38, "0.75 eV": 14, "1 eV": 14, "1.25 eV": 17, "1.5 eV": 22, "2 eV": 17, "3 eV": 8.1, "5 eV": 11}, "plasmonic_quality_−ε1/ε2_at_633_nm": 0.06, "colour_CIELAB": {"L*": 74, "a*": 1, "b*": 10, "C*": 10}, "sunlight_absorbed_by_an_opaque_piece_percent": 50, "daylight_through_a_10_nm_film_percent": 34, "width_of_hyperbolic_range_eV": 0.13, "absorption_of_a_small_sphere_in_water_um2_per_um3": {"400 to 700 nm": 21, "700 to 1350 nm": 6.7}, "mean_interband_ε2_from_800_to_2500_nm": 18}, "structure": {"cell": {"a": 6.063, "b": 4.421, "c": 8.305, "beta": 110.71}, "sites": [["Y", "2e", 0.2108, 0.25, 0.4384], ["Y", "2e", 0.224, 0.25, 0.9185], ["Au", "2e", 0.677, 0.25, 0.2964], ["Sn", "2e", 0.6694, 0.25, 0.7911]], "relaxed_in": "r²SCAN", "starting_structure": "a calculated one from the Alexandria database"}, "ground_state": {"method": "r²SCAN", "program": "dft", "energy_above_hull_meV_per_atom": 25, "magnetic_order": "none"}, "notes_on_the_results": {"notes": ["The free electrons' plasma energy is 3.05 eV (4.3 at 8° from c, 2.3 nearly perpendicular to the bc plane and 2.1 along b). The plasmon is given for light polarised in the direction in which the crystal conducts best. That polarisation's ε₁ first rises through zero at 1.33 eV, but with an ε₂ of 11 that is too damped to count as a plasmon. The lowest zero that is sharp, or has little loss, is the plasmon at 12.99 eV.", "Up to 8 eV, the mean ε₂ of the transitions between bands has local peaks of 22 at 1.5 eV and 11 at 5.1 eV. For light polarised in the direction in which the crystal conducts best, the ε₂ of the transitions between bands is already over 1 at 0.3 eV, the lowest energy that is looked at, so no onset is given. A clear window, in which it stays under 1 just above the plasmon, is looked for only where the plasmon lies under 5 eV.", "At 633 nm, by axis, ε is −3.5 + 16i along b, −1.8 + 25i nearly perpendicular to the bc plane and 2.0 + 12i at 9° from c. Depending on the polarisation, the reflectance runs from 42 to 59%, a contrast of 17 points.", "The absorption of a small sphere of it in water has no strong, clear peak between 0.5 and 5 eV. The sphere's plasmon needs ε₁ near −3.5 and a small ε₂.", "From 0.89 eV to 1.02 eV the crystal is hyperbolic: ε₁ is negative for one polarisation and positive for another, and in both larger in size than ε₂. The loss matters least at 0.96 eV, where ε is −14 + 11i at 4° from c and 16 + 13i along b. Its lower end is set by the positive ε₁, and just beyond it ε is 11 + 12i along b. Its upper end is set by the negative ε₁, and just beyond it ε is −9.9 + 10i at 5° from c.", "The remaining notes are on the crystal's structure and ground state.", "Another structure of this formula, one from OQMD in space group Amm2, lies 8 meV per atom below the crystal."]}, "run_times": {"this_property": ["r²SCAN single point with independent-particle optics (8 atoms, 300 k-points, 150-point k-mesh for the optics, 135 bands, k·p interpolation between the k-points): 1.9 min on 4 vCPUs (AMD EPYC)."]}}